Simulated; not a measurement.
{"formula": "SrHgO2", "space_group": "R-3m", "property": "phonon spectrum", "method": {"name": "harmonic phonons by finite displacements in r²SCAN", "program": "The DFT code for the forces and phonopy 4.13 for the interpolation, with our own scripts for the force constants and sums", "known_error": "In our tests of r²SCAN on insulators without moments, the highest optical frequency at Γ, without any longitudinal shift, was typically 1.3% from the measured one (91 crystals) and the entropy at 298 K 1.2% (62), with nine in ten within about 6 and 4%, but one soft polar mode was 30% too low."}, "notes": ["The force constants are from frozen waves at 8 distinct wavevectors, on a superlattice that is at least 15 Å across.", "The LO–TO splitting is from Born charges and ε∞ found by perturbation theory with r²SCAN.", "The optical frequencies at Γ are without the shift of the longitudinal modes.", "The sums over the modes are given whether or not the crystal survives to each temperature, and leave out anharmonicity and thermal expansion.", "An instability between the calculated wavevectors could be missed, as could a weak one to a uniform strain.", "The Debye temperature is that of a Debye spectrum with the same mean frequency, and can lie far from the usual one, which rests on the sound waves.", "The dispersion's lines are in the reciprocal axes of the conventional cell, and run from Γ up to the wave that doubles the primitive cell. A point with * is interpolated, which is least sure for the lowest branches, and can make a real mode imaginary. At ζ = 0 the longitudinal modes have their shift for that direction.", "Wavevectors q are in the reciprocal axes of the conventional cell.", "The values leave out spin–orbit coupling.", "The remaining notes are on the crystal's structure and ground state.", "A measured crystal that otherwise matches it is reported with a distortion to a lower symmetry, which the calculated one lacks.", "The gap in r²SCAN is typically 20 to 30% too narrow, by our tests."], "values": {"has_imaginary_modes": false, "highest_frequency_cm-1": 723, "optical_frequencies_at_gamma_cm-1": [94, 94, 173, 232, 232, 272, 272, 612, 656], "highest_longitudinal_frequency_at_gamma_cm-1": 721, "frequencies_at_zone_boundary_cm-1": {"q = (0, 0, 3/2)": [19, 19, 59, 59, 109, 171, 227, 227, 280, 280, 655, 723], "q = (0, 1/2, 1)": [40, 47, 74, 116, 121, 193, 234, 280, 301, 324, 626, 634], "q = (1/2, 0, 1/2)": [57, 63, 89, 95, 109, 199, 236, 260, 285, 353, 624, 638]}, "dispersion_cm-1": {"(ζ, 0, 0)": {"ζ = 0": [0, 0, 0, 94, 99, 173, 232, 232, 272, 363, 612, 656], "ζ = 3/8*": [47, 54, 65, 103, 130, 184, 235, 259, 281, 356, 624, 634], "ζ = 3/4": [50, 57, 71, 86, 138, 146, 232, 263, 282, 322, 630, 673], "ζ = 9/8*": [31, 48, 74, 80, 92, 170, 228, 255, 279, 287, 645, 701], "ζ = 3/2": [40, 47, 74, 116, 121, 193, 234, 280, 301, 324, 626, 634]}, "(ζ, ζ, 0)": {"ζ = 0": [0, 0, 0, 94, 99, 173, 232, 232, 272, 363, 612, 656], "ζ = 1/6*": [36, 51, 58, 111, 144, 152, 239, 249, 281, 358, 622, 638], "ζ = 1/4": [47, 62, 70, 118, 141, 178, 250, 255, 289, 348, 627, 629], "ζ = 1/3*": [49, 61, 81, 106, 167, 171, 245, 275, 297, 333, 621, 634], "ζ = 1/2": [40, 47, 74, 116, 121, 193, 234, 280, 301, 324, 626, 634]}, "(0, 0, ζ)": {"ζ = 0": [0, 0, 0, 94, 94, 202, 232, 232, 272, 272, 656, 721], "ζ = 3/8*": [1, 1, 36, 90, 90, 199, 231, 231, 273, 273, 656, 721], "ζ = 3/4*": [7, 7, 70, 79, 79, 190, 229, 229, 276, 276, 656, 722], "ζ = 9/8*": [15, 15, 66, 66, 97, 178, 228, 228, 279, 279, 656, 722], "ζ = 3/2": [19, 19, 59, 59, 109, 171, 227, 227, 280, 280, 655, 723]}}, "density_of_states": {"bin_width_cm-1": 40, "percent_of_modes": [3, 20, 12, 9, 6, 7, 10, 10, 6, 0, 0, 0, 0, 0, 0, 11, 4, 1, 0]}, "mean_frequency_cm-1": 248, "mean_frequency_by_element_cm-1": {"Sr": 140, "Hg": 90, "O": 380}, "debye_temperature_of_the_mean_frequency_K": 475, "widest_gap_cm-1": 249, "branch_groups": [{"branches": 6, "range_cm-1": [0, 202], "kinetic_energy_percent": {"Hg": 48, "Sr": 46}}, {"branches": 4, "range_cm-1": [227, 363], "kinetic_energy_percent": {"O": 93}}, {"branches": 2, "range_cm-1": [612, 723], "kinetic_energy_percent": {"O": 94}}], "zero_point_energy_meV_per_atom": 46.1, "vibrational_free_energy_meV_per_atom": {"50 K": 45, "100 K": 41, "200 K": 22, "298 K": -6, "600 K": -130, "1000 K": -353}, "vibrational_entropy_J_per_K_mol_atoms": {"50 K": 5.0, "100 K": 12.0, "200 K": 23.1, "298 K": 31.1, "600 K": 47.0, "1000 K": 59.4}, "isochoric_heat_capacity_J_per_K_mol_atoms": {"50 K": 7.4, "100 K": 13.1, "200 K": 18.8, "298 K": 21.3, "600 K": 23.8, "1000 K": 24.5}, "isochoric_specific_heat_at_298_K_J_per_g_K": 0.267, "mean_on_site_force_constant_N_per_m": {"Sr": 119, "Hg": 255, "O": 168}, "rms_displacement_along_one_axis_at_298_K_Å": {"Sr": 0.11, "Hg": 0.118, "O": 0.123}, "rms_displacement_along_one_axis_at_0_K_Å": {"Sr": 0.042, "Hg": 0.038, "O": 0.062}, "rms_displacement_by_axis_at_298_K_Å": {"Sr": {"c": 0.103, "perpendicular to c": 0.114}, "Hg": {"c": 0.089, "perpendicular to c": 0.131}, "O": {"c": 0.094, "perpendicular to c": 0.135}}}, "structure": {"cell": {"a": 3.834, "c": 19.059}, "sites": [["Sr", "3a", 0, 0, 0], ["Hg", "3b", 0, 0, 0.5], ["O", "6c", 0, 0, 0.3969]], "relaxed_in": "r²SCAN", "starting_structure": "a measured one from the Crystallography Open Database"}, "ground_state": {"method": "r²SCAN", "program": "dft", "energy_above_hull_meV_per_atom": 0, "magnetic_order": "none"}, "notes_on_the_results": {"notes": ["The zone's boundary is listed only where a wave doubles the cell. The softest mode there has 72% of its kinetic energy on Sr and 28% on O, and moves the atoms mostly perpendicular to c.", "The remaining notes are on the crystal's structure and ground state.", "The crystal's relaxation began in space group P3_221 with 12 atoms in the primitive cell, and ended within 0.03 Å of the higher symmetry of space group R-3m."]}, "run_times": {"this_property": ["r²SCAN single point, 19 runs: from 8 s (4 atoms, 256 k-points) to 30 s (8 atoms, 128 k-points) on 4 vCPUs (AMD EPYC), summing to 5.2 min.", "r²SCAN single point, 17 runs (16 atoms, 64 k-points): 6 to 15 s each on 16 vCPUs (AMD EPYC), summing to 3.1 min.", "r²SCAN DFPT permittivity and Born charges with their ground state (4 atoms, 108 k-points, further k-points of its own for the field's response): 15 s on 4 vCPUs (AMD EPYC).", "phonopy, phonon spectrum and thermal properties from given force constants (4 atoms): 3 s on 4 vCPUs (Intel Xeon).", "phonopy, phonon density of states from given force constants (4 atoms): 2 s on 4 vCPUs (Intel Xeon).", "phonopy, phonon dispersion from given force constants (4 atoms): 2 s on 4 vCPUs (Intel Xeon).", "Together these used 73 vCPU-minutes."]}}